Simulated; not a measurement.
{"defect": "a vacancy of O", "place": "3.1 Å into the amorphous SiO₂ from interface 1, relaxed Si₀.₇₅Ge₀.₂₅(001) under SiO₂", "stack": "SiO₂ on relaxed Si₀.₇₅Ge₀.₂₅(001)", "series": ["the vacancy at site 190 in a stack of SiO₂ on relaxed Si₀.₅Ge₀.₅(001), and in stacks of the same bonding, by the channel's share of Ge"], "model": "The clean cell has 212 atoms and is 11.0 × 11.0 Å in the plane. It repeats 18 Å of Si₀.₇₅Ge₀.₂₅ and 12 Å of amorphous SiO₂, with no vacuum. In the plane the Si₀.₇₅Ge₀.₂₅ has r²SCAN's lattice constant (a = 5.495 Å). The alloy is ordered, but its atoms that bond to the film's anions are all Si, and those that bear H are Ge. Its band edges are those of a 16-atom cell of another order, which in r²SCAN lay within 0.06 eV (about 10% of the gap) of the mean of six random 64-atom ones. The film is one small, fully bonded network of about 2.3 g/cm³, which stands in for the glass. The channel's atoms with one, two and three bonds to O number 5, 2 and 1 at interface 1, and 4, 3 and 2 at interface 2. The cell has the bonds of a model of SiO₂ on relaxed Si₀.₅Ge₀.₅(001). That is one of 48 networks that were annealed by switching bonds under a model of springs, with four H atoms on chosen sorts of site. The learned potential PET-MAD relaxed the lowest, and r²SCAN chose among eight for a low energy, a clean gap, a small field in the channel and a usual density. The cell was aged until 47 anneals and pushes with PET-MAD proposed nothing that r²SCAN put 0.01 eV lower. r²SCAN then relaxed its atoms and its period. A real interface has many local structures, and this is only one. The alloy's order has two planes of pure Si and two of half Ge in turn, which a trend with depth will follow.", "method": "Plane-wave PAW DFT in our DFT code, with waves that fade out about a cutoff of 510 eV and end at 561, the one k-point (¼, ¼, ¼) and 0.01 eV of Gaussian smearing. The meta-GGA r²SCAN and the screened hybrid HSE06 each relaxed all the atoms, at a fixed lattice. The learned potential PET-MAD, which knows no charge, relaxed 48 starts near this site and proposed 12 forms. Rough neutral single points, and then the relaxed states' orbitals, suggested which charges could be stable with the Fermi level between about -1.6 and 2.6 eV on HSE06's scale below. No charge past ±4 was tried, nor past ±2 in a cell that differs from the clean one only by an O atom or an added H. r²SCAN relaxed the likeliest forms, and some that were built by rule, with the charge +2, +1 or 0. In each charge that it held, it also relaxed any new form among the lowest two that another learned potential found from those forms and 32 or more distortions. That search had two rounds, whose starts and forms are counted together, repeats included. The second had more and other distortions, and handed up to twice as many forms to r²SCAN. In the end, in the model of the images, one Gaussian and its dipole were replaced, unless that gave a lower energy, by three Gaussian charges of either sign, at the defect's centre and 4 Å above and below it, which add up to its own and are fitted to the far atoms' potential. The forms were then ranked again. HSE06 relaxed the lowest of them and further starts, with the charge +2, +1 or 0. Each charge's lowest state was then solved again, in every functional, with a free spin and a search for lower electronic states. A charge counts only if it stays at the defect. Its periodic images are removed by this study's own solution of Komsa and Pasquarello's model, with a Gaussian charge and a fitted dipole between layers of calculated permittivity, lined up at the far atoms. As a check, HSE06 relaxed each state again in a cell of twice the area, without that search. A layer's band edges are calculated apart, in the same functional on a k-mesh, and lined up by the potential at its inner atoms. They are the bulk material's, and lack a thin layer's confinement, though a monolayer's are those of the lone sheet. A crystal's have r²SCAN's shift from spin–orbit coupling, which nothing else has, and a glass's lie in the tails of its bands. No energy has vibrations or temperature.", "known_errors": "Against 10 measured levels of dangling bonds at Si and SiC under SiO₂, HSE06 was 0.58 eV off on average (28% of the gap). That failed our check, as it did no better between like cases than predicting no change. On Si its +1/0 levels were on average 0.31 eV too low (28%), and its 0/−1 levels 0.13 eV too high (12%). On SiC those of a C adatom over a second-layer C, which may not be the measured centre, were 2.01 eV too high (62%). Against 46 measured levels of main-group defects in bulk crystals, placed in the middle of such stacks' channels, HSE06 gave a value for 43, and was 0.13 eV off on average (7% of the gap). That missed our marks, but beat predicting no change between like cases. Against 24 measured levels of transition metals placed likewise, HSE06 was 0.18 eV off on average (13% of the gap). That passed our check. Against 9 measured levels in insulators, which are less surely assigned, HSE06 gave a value for 7, and was 0.54 eV off on average (8% of the insulator's calculated gap), mostly too low. That missed our marks, but beat predicting no change between like cases. Against 36 measured valence offsets at insulators, HSE06 was 0.73 eV off on average (36% of their size), mostly too low. That missed our marks, but beat predicting no change between like cases. HSE06's isotropic hyperfine couplings were a median of 22% from 9 measured ones. That missed our marks, but beat predicting no change between like cases. A 4×4 k-mesh moved r²SCAN's formation energies of seven defects by up to 0.03 eV (about 1%) in a stack on Si that is 12 Å wide, and a Si vacancy's by 0.18 eV (about 5%) in one of 11 Å. The search for forms had one round unless the method says two, and it can miss a lower one, above all in a glass. After one round, a harder search put some charge over 0.1 eV lower in r²SCAN in 18 of 70 random defects, by 0.55 eV on average (19% of those formation energies) and up to 1.3. After two, a third round did so in 8 of 50 others, by 0.47 eV on average (23% of those formation energies) and up to 1.0. A state with fewer than two unpaired electrons had our DFT code's light search for lower electronic states, and its standard one lowered none of 180 such states. In 139 defects, VASP's r²SCAN levels on the same structures differed by 0.02 eV on average (0.8% of the first layer's HSE06 gap).", "notes": ["The defect may have further levels in its own layer's wider gap, since a charge whose orbital lies in the bands of Si₀.₇₅Ge₀.₂₅ can't be kept on it here.", "At a level outside the gap of Si₀.₇₅Ge₀.₂₅, one of the two charges would in time give its carrier to those bands. It stays at the defect here, since this thin cell's gap is wider or its own atoms hold it."], "conventions": "Edges, levels and orbitals count from each functional's own valence edge of Si₀.₇₅Ge₀.₂₅, where that layer comes nearest to the defect. A formation energy has the Fermi level there, and exchanges atoms with O₂ molecules. Atoms keep their numbers in the clean stack. The near atoms' places count from the defect's centre, with z across the layers. Each is at its periodic image nearest that, so a bond may cross the cell's edge. An IAO charge is an atom's charge in our DFT code's intrinsic atomic orbitals. A distortion includes any shift of whole layers against each other, which so small a cell can exaggerate.", "the_site_in_the_clean_stack_in_HSE06": {"atoms": [{"atom": "O190", "bonds_angstrom": ["Si 1.609", "Si 1.611"], "bond_angles_degrees": [147.5], "iao_charge": -0.91}], "distances_between_its_neighbours_angstrom": [3.09]}, "band_edges_eV": {"HSE06": {"Si₀.₇₅Ge₀.₂₅": {"valence": 0.0, "conduction": 1.01}, "amorphous SiO₂": {"valence": -4.12, "conduction": 3.35}}, "HISS": {"Si₀.₇₅Ge₀.₂₅": {"valence": 0.0, "conduction": 1.27}, "amorphous SiO₂": {"valence": -4.65, "conduction": 3.89}}, "TASK": {"Si₀.₇₅Ge₀.₂₅": {"valence": 0.0, "conduction": 0.94}, "amorphous SiO₂": {"valence": -3.9, "conduction": 4.6}}, "r²SCAN": {"Si₀.₇₅Ge₀.₂₅": {"valence": 0.0, "conduction": 0.67}, "amorphous SiO₂": {"valence": -3.52, "conduction": 2.84}}, "G₀W₀ from HSE06, in the bulk crystal, on HSE06's scale, with no like correction to the defect's levels": {"known_error": "G₀W₀'s edges aren't shown to be better than the hybrids'. It has no vertex terms or vibrations, its gap of Si is 1.41 eV, or 26% over the 1.12 measured at room temperature, and a start from r²SCAN made seven crystals' gaps 6 to 15% narrower.", "Si₀.₇₅Ge₀.₂₅": {"valence": -0.55, "conduction": 0.72}}}, "lowest held charges as the Fermi level rises through the gap of Si₀.₇₅Ge₀.₂₅": {"HSE06": ["0"], "HISS": ["0"], "TASK": ["0"], "r²SCAN": ["0"]}, "charge_transition_levels": [{"charges": "+2/+1", "eV": {"HSE06": -0.63, "HISS": -0.48, "TASK": -1.0, "r²SCAN": -0.97}, "against Si₀.₇₅Ge₀.₂₅": {"under the valence edge": ["HSE06", "HISS", "TASK", "r²SCAN"]}, "in_HSE06": {"both_charges_can_be_the_lowest": false, "from the edges of Si₀.₇₅Ge₀.₂₅, eV": {"over_valence": -0.63, "under_conduction": 1.64}, "from the edges of amorphous SiO₂, eV": {"over_valence": 3.49, "under_conduction": 3.98}, "eV in a cell of twice the area": -0.65}}, {"charges": "+2/0", "eV": {"HSE06": -1.56, "HISS": -1.45, "TASK": -1.87, "r²SCAN": -1.83}, "against Si₀.₇₅Ge₀.₂₅": {"under the valence edge": ["HSE06", "HISS", "TASK", "r²SCAN"]}, "in_HSE06": {"both_charges_can_be_the_lowest": true, "mass_weighted_distortion_angstrom_root_u": 14.7, "note": "The two charges differ in their bonds, so the distortion and any relaxation energy include that rebonding, which may have a barrier.", "from the edges of Si₀.₇₅Ge₀.₂₅, eV": {"over_valence": -1.56, "under_conduction": 2.57}, "from the edges of amorphous SiO₂, eV": {"over_valence": 2.56, "under_conduction": 4.91}, "eV in a cell of twice the area": -1.63}}, {"charges": "+1/0", "eV": {"HSE06": -2.49, "HISS": -2.41, "TASK": -2.74, "r²SCAN": -2.7}, "against Si₀.₇₅Ge₀.₂₅": {"under the valence edge": ["HSE06", "HISS", "TASK", "r²SCAN"]}, "in_HSE06": {"both_charges_can_be_the_lowest": false, "mass_weighted_distortion_angstrom_root_u": 12.7, "note": "The two charges differ in their bonds, so the distortion and any relaxation energy include that rebonding, which may have a barrier.", "from the edges of Si₀.₇₅Ge₀.₂₅, eV": {"over_valence": -2.49, "under_conduction": 3.5}, "from the edges of amorphous SiO₂, eV": {"over_valence": 1.63, "under_conduction": 5.84}, "eV in a cell of twice the area": -2.61}}], "U = E(q+1) + E(q−1) − 2E(q), in eV, by q": {"+1": {"HSE06": -1.86, "HISS": -1.94, "TASK": -1.74, "r²SCAN": -1.72}}, "charge_states": [{"charge": "+2", "formation_energy_eV": {"HSE06": 8.7, "HISS": 8.92, "r²SCAN": 9.4}, "in_HSE06": {"net_spin_moment_mu_B": 0, "atoms": [{"atom": "Si113", "bonds_angstrom": {"O158": 1.599, "O209": 1.614, "O182": 1.616, "Ge91": 2.586}, "bond_angles_degrees": [101.8, 106.8, 107.6, 113.0, 113.0, 114.6], "iao_charge": 1.57, "iao_charge_in_the_clean_stack": 1.82}, {"atom": "Si134", "bonds_angstrom": {"O153": 1.552, "O184": 1.555, "O174": 1.562}, "bond_angles_degrees": [115.9, 121.7, 122.3], "iao_charge": 1.93, "iao_charge_in_the_clean_stack": 1.85}], "distances_across_the_defect_angstrom": {"Si113–Si134": 4.85}, "new_bonds_angstrom": {"Ge91–Si113": 2.59}, "largest_move_of_a_host_atom_angstrom": {"within 5 Å": 1.38, "beyond": 0.67}, "localised_orbitals": [{"eV": 1.35, "spin": "both", "filling": 0.0, "share_on_the_near_atoms": 0.66, "largest_shares": {"Si134": 0.32, "O153": 0.08, "O184": 0.08, "O174": 0.08}}], "included_correction_for_periodic_images_eV": 0.51, "near_atoms_angstrom": {"O184": [-1.33, 0.56, 1.34], "Si134": [-0.34, -0.44, 2.0], "O188": [1.88, -1.52, -0.35], "O153": [1.05, 0.01, 2.52], "O209": [-1.96, -0.49, -2.08], "O182": [0.41, 0.55, -2.83], "O158": [0.12, -2.04, -2.18], "Si113": [-0.56, -0.75, -2.84], "O174": [-0.86, -1.91, 2.16], "O185": [3.26, 0.56, -0.2], "Si133": [1.66, -2.29, -1.76], "Si129": [-2.12, 1.91, 1.88], "Si114": [3.28, -0.97, 0.23], "O203": [2.23, 2.73, 0.77], "O197": [3.25, -1.15, 1.83], "Si135": [2.45, -0.68, 3.13], "Si124": [3.6, 2.04, 0.3], "Ge91": [-0.79, -1.23, -5.37]}}, "change of HSE06's formation energy in a cell of twice the area, eV": 0.08}, {"charge": "+1", "formation_energy_eV": {"HSE06": 8.08, "HISS": 8.44, "r²SCAN": 8.43}, "in_HSE06": {"net_spin_moment_mu_B": 1, "atoms": [{"atom": "Si113", "bonds_angstrom": {"O158": 1.581, "O209": 1.604, "O182": 1.607, "Ge91": 2.679}, "bond_angles_degrees": [100.1, 105.5, 109.0, 110.2, 114.5, 116.6], "iao_charge": 1.62, "iao_charge_in_the_clean_stack": 1.82}, {"atom": "Si134", "bonds_angstrom": {"O184": 1.619, "O174": 1.626, "O153": 1.64}, "bond_angles_degrees": [104.8, 109.5, 112.3], "iao_charge": 1.4, "iao_charge_in_the_clean_stack": 1.85}], "distances_across_the_defect_angstrom": {"Si113–Si134": 4.25}, "new_bonds_angstrom": {"Ge91–Si113": 2.68}, "largest_move_of_a_host_atom_angstrom": {"within 5 Å": 1.25, "beyond": 0.51}, "hirshfeld_spins": {"Si134": 0.67}, "hyperfine_couplings_MHz": [{"atom": "Si134", "isotope": "Si-29", "isotropic": -1198.0, "principal_values": [-1316.7, -1138.9, -1138.4]}, {"atom": "O184", "isotope": "O-17", "isotropic": -93.7, "principal_values": [-111.8, -85.2, -84.1]}, {"atom": "O174", "isotope": "O-17", "isotropic": -95.2, "principal_values": [-109.0, -88.8, -87.7]}, {"atom": "O153", "isotope": "O-17", "isotropic": -64.9, "principal_values": [-89.6, -53.2, -52.1]}], "localised_orbitals": [{"eV": -1.39, "spin": "up", "filling": 1.0, "share_on_the_near_atoms": 0.82, "largest_shares": {"Si134": 0.52, "O153": 0.09}}], "included_correction_for_periodic_images_eV": 0.02, "near_atoms_angstrom": {"Si134": [-0.28, -0.56, 1.51], "O184": [-1.52, 0.48, 1.46], "O153": [0.92, -0.05, 2.51], "O188": [2.08, -1.82, -0.33], "O158": [0.14, -1.89, -2.07], "Si113": [-0.53, -0.63, -2.74], "O209": [-1.99, -0.41, -2.1], "O182": [0.42, 0.67, -2.82], "O174": [-0.92, -1.94, 2.08], "O185": [3.1, 0.52, -0.26], "Si133": [1.67, -2.34, -1.78], "Si129": [-2.17, 1.87, 1.92], "Si114": [3.32, -0.99, 0.26], "O203": [2.2, 2.76, 0.69], "O197": [3.26, -1.07, 1.86], "Si135": [2.31, -0.64, 3.1], "Si124": [3.52, 1.98, 0.24], "Ge91": [-0.74, -1.21, -5.34]}}, "change of HSE06's formation energy in a cell of twice the area, eV": 0.06}, {"charge": "0", "formation_energy_eV": {"HSE06": 5.58, "HISS": 6.03, "r²SCAN": 5.73}, "in_HSE06": {"net_spin_moment_mu_B": 0, "atoms": [{"atom": "Si113", "bonds_angstrom": {"O209": 1.627, "O158": 1.631, "O182": 1.648, "Si134": 2.465}, "bond_angles_degrees": [102.9, 103.1, 103.2, 107.9, 109.6, 127.8], "iao_charge": 1.37, "iao_charge_in_the_clean_stack": 1.82}, {"atom": "Si134", "bonds_angstrom": {"O184": 1.611, "O174": 1.638, "O153": 1.641, "Si113": 2.465}, "bond_angles_degrees": [97.6, 103.7, 105.9, 110.4, 111.5, 126.3], "iao_charge": 1.42, "iao_charge_in_the_clean_stack": 1.85}], "distances_across_the_defect_angstrom": {"Si113–Si134": 2.47}, "new_bonds_angstrom": {"Si113–Si134": 2.47}, "largest_move_of_a_host_atom_angstrom": {"within 5 Å": 0.76, "beyond": 0.75}, "included_correction_for_periodic_images_eV": 0.0, "near_atoms_angstrom": {"Si134": [-0.28, -0.29, 1.17], "Si113": [-0.38, -0.42, -1.29], "O184": [-1.31, 0.94, 1.35], "O153": [1.06, -0.05, 2.08], "O182": [0.34, 0.58, -2.39], "O209": [-1.98, -0.43, -1.59], "O158": [0.09, -1.91, -1.78], "O174": [-1.0, -1.58, 1.87], "O188": [2.18, -1.98, -0.3], "O185": [3.11, 0.43, -0.27], "Si133": [1.61, -2.44, -1.73], "O203": [2.2, 2.67, 0.71], "Si114": [3.4, -1.08, 0.22], "Si129": [-2.27, 2.05, 1.99], "Si135": [2.31, -0.64, 2.93], "Si124": [3.52, 1.9, 0.23], "O197": [3.39, -1.17, 1.83]}}, "change of HSE06's formation energy in a cell of twice the area, eV": -0.06}], "to_add_to_HSE06's_formation_energies_eV": {"with O from amorphous SiO₂ that is in equilibrium with the element Si": -4.29}, "agreement_of_the_functionals": {"formation_energies_of_one_sign": "3 of 3"}, "run_times": ["r²SCAN relaxation in our DFT code, 12 runs (211 to 212 atoms): 55 to 609 s each on 16 vCPUs (AMD EPYC, AMD EPYC 9755, Intel Xeon).", "search of the defect's forms with the learned potential PET-MAD, 2 runs (211 atoms): 361 to 363 s each on 16 vCPUs (AMD EPYC).", "r²SCAN single point with a search for lower states in our DFT code, 4 runs (211 to 212 atoms): 92 to 283 s each on 16 vCPUs (AMD EPYC, Intel Xeon).", "r²SCAN rough single points on the proposed forms in our DFT code, 4 runs (211 atoms): 93 to 234 s each on 16 vCPUs (Intel Xeon, Intel Xeon 6975P-C).", "relaxations with a learned potential, and not DFT, 6 runs (211 atoms): 7 to 12 s each on one shared H100.", "HSE06 relaxation in our DFT code, 4 runs (211 to 212 atoms): 227 to 1,271 s each on 16 vCPUs (AMD EPYC, Intel Xeon 6975P-C).", "HSE06 single point with a search for lower states in our DFT code (212 atoms): 30 s on one H200.", "HSE06 single point with a search for lower states in our DFT code, 3 runs (211 atoms): 1,052 to 1,476 s each on 32 vCPUs (AMD EPYC 9755, Intel Xeon).", "HISS single point with a search for lower states in our DFT code, 3 runs (211 atoms): 475 to 1,014 s each on 32 vCPUs (AMD EPYC, Intel Xeon).", "HISS single point with a search for lower states in our DFT code (212 atoms): 56 s on one H200.", "TASK single point with a search for lower states in our DFT code, 4 runs (211 to 212 atoms): 88 to 392 s each on 16 vCPUs (AMD EPYC, Intel Xeon).", "HSE06 relaxation in our DFT code, 4 runs (423 to 424 atoms): 31 to 84 s each on one H100."]}